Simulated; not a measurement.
{"formula": "Na2LaReN4", "space_group": "Pmn2_1", "property": "effective masses", "method": {"name": "r²SCAN without spin–orbit coupling or phonons, as the bare bands' conductivity masses, averaged over each edge's carriers at 300 K", "program": "The DFT code and BoltzTraP2 26.3.1", "known_error": "We have no test on bands as narrow as its holes', whose masses depend strongly on the functional, and whose real carriers often hop as small polarons, while in our tests the electrons' masses of 12 semiconductors were 8% off HSE06's."}, "notes": ["A carrier's mass is the harmonic mean over directions.", "The distance to the next band is the least at one k-point, among the states within 0.1 eV of the edge.", "Spin–orbit coupling on its heavy atoms can change the masses markedly.", "Coordinates of k are in the reciprocal axes of the conventional cell.", "The remaining notes are on the crystal's structure and ground state.", "The gap in r²SCAN is typically 20 to 30% too narrow, by our tests."], "caution": "Some of these results are doubtful; see the notes after them.", "values": {"electron_mass_mₑ": 2.4, "electron_masses_by_direction_mₑ": {"along c": 1.9, "along a": 2.6, "along b": 3.1}, "electron_density_of_states_mass_mₑ": 7.7, "effective_density_of_conduction_states_at_300_K_per_cm3": 5.3e+20, "conduction_bottom_at": "near k = (0.5, 0.17, 0.39)", "distance_to_the_next_conduction_band_eV": 0.0, "hole_mass_mₑ": 3.3, "hole_masses_by_direction_mₑ": {"along a": 1.9, "along c": 4.9, "along b": 5.8}, "hole_density_of_states_mass_mₑ": 6.2, "effective_density_of_valence_states_at_300_K_per_cm3": 3.8e+20, "valence_top_at": "near k = (0, 0.3, 0)", "distance_to_the_next_valence_band_eV": 0.0}, "structure": {"cell": {"a": 7.184, "b": 6.731, "c": 5.608}, "sites": [["Na", "4b", 0.2424, 0.1481, 0], ["La", "2a", 0, 0.3728, 0.4927], ["Re", "2a", 0, 0.6826, 0.0234], ["N", "2a", 0, 0.4175, 0.9546], ["N", "2a", 0, 0.6923, 0.3441], ["N", "4b", 0.2122, 0.8018, 0.9183]], "relaxed_in": "r²SCAN", "starting_structure": "a calculated one from the Alexandria database"}, "ground_state": {"method": "r²SCAN", "program": "dft", "energy_above_hull_meV_per_atom": 0, "magnetic_order": "none"}, "notes_on_the_results": {"notes": ["HSE06 puts the conduction bottom at zone-boundary point k = (0, 0.5, 0), so the electrons' masses may differ from these."]}, "run_times": {"this_property": ["r²SCAN single point with band energies, 2 runs (16 atoms, 36 k-points): 20 s (bands at 45 k-points) and 25 s (bands at 1 k-point) on 4 vCPUs.", "r²SCAN single point with band energies, 5 runs (16 atoms, 36 k-points): from 15 s (bands at 95 k-points) to 65 s (bands at 320 k-points) on 16 vCPUs, summing to 2.5 min.", "BoltzTraP2, band interpolation and Boltzmann transport (16 atoms, 10 bands, 626 irreducible k-points): 17 s on 4 vCPUs (AMD EPYC).", "Together these used 44 vCPU-minutes."]}}